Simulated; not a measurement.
{"formula": "ZnTe", "space_group": "F-43m", "property": "sound speeds, the Debye temperature, and rough estimates of the thermal conductivity", "method": {"name": "Christoffel's equation for sound, starting from the crystal as relaxed in optB86b-vdW", "program": "VASP 6.6.1", "run_in": "optB86b-vdW", "by_quantity": ["Debye temperature, longitudinal speed of sound, transverse speed of sound: optB86b-vdW, from the elastic constants"], "in_general": "The elastic constants, from strained cells in the ground state's own method, give the speeds and the Debye temperature. Cahill's model gives the conductivity of a glass, and Slack's formula a rough one for the crystal, with no scattering calculated and the anharmonicity guessed from Poisson's ratio. In our test on 51 measured crystals, with r²SCAN's elastic constants, Slack's was typically off by a factor of 2.6, either way. The ground state's own program gives the stresses. Our own scripts fit the elastic constants to them, and apply the published formulas."}, "structure": {"cell": {"a": 6.13}, "sites": [["Zn", "4a", 0, 0, 0], ["Te", "4c", 0.25, 0.25, 0.25]], "relaxed_in": "optB86b-vdW", "starting_structure": "a measured one from the Crystallography Open Database"}, "values": {"longitudinal_sound_speed_of_a_polycrystal_in_km/s": 3.7, "shear_sound_speed_of_a_polycrystal_in_km/s": 2.0, "Debye_mean_of_the_sound_speeds_in_km/s": 2.21, "highest_sound_speed_in_any_direction_in_km/s": 3.94, "lowest_sound_speed_in_any_direction_in_km/s": 1.6, "acoustic_impedance_of_a_polycrystal_in_MRayl": 20.6, "Debye_temperature_from_the_elastic_constants_in_K": 215, "least_lattice_thermal_conductivity_at_300_K_by_Cahill's_model_in_W/(m_K)": 0.44, "lattice_thermal_conductivity_at_300_K_by_Slack's_formula_in_W/(m_K)": 6.4}, "notes_on_the_results": {"notes": ["Sound, from the elastic constants by VASP's optB86b-vdW: in a polycrystal 3.70 km/s lengthwise and 2.00 in shear, from a bulk modulus of 46.5 GPa, a shear modulus of 22.3 GPa and a density of 5.57 g/cm³. Its acoustic impedance is 20.6 MRayl.", "The three waves' speeds in km/s are 3.43, 2.32 and 2.32 along a. Over all directions they range from 1.60 to 3.94.", "Debye temperature: 215 K, from a mean speed of 2.21 km/s, which is over the single crystal's directions and weights the slowest waves most.", "Cahill's model gives 0.44 W/(m K) at 300 K for the conductivity that its lattice would have as a glass, which is roughly the least that it could have.", "Slack's formula gives 6.4 W/(m K) at 300 K, for 2 atoms in the primitive cell and a Grüneisen parameter of 1.73, which is only guessed from Poisson's ratio, 0.29. No scattering of phonons was calculated."]}, "run_times": {"this_calculation": ["The learned potential PET-OMat, finite-difference Hessian to precondition DFT's relaxation, 2 runs (2 atoms): 7 s each on 4 vCPUs (AMD EPYC).", "VASP, optB86b-vdW relaxation in a fixed cell for the elastic constants, 2 runs (2 atoms, 7×7×7 k-mesh, 2 steps): 30 to 42 s each on 16 vCPUs (AMD EPYC).", "Together these used 20 vCPU-minutes."]}}